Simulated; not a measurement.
{"formula": "In3CrO6", "space_group": "R-3", "property": "relaxed structure and formation energy", "method": {"name": "r²SCAN+U (U = 1 eV on Cr)", "program": "dft", "known_error": "On oxides and halides with a U in our tests, it missed measured formation enthalpies by 0.03 eV per atom and volumes by 1% on average. Its competing phases and elements may have used any of our builds. Put on one zero, their energies agreed within 0.13 meV per atom in nine of ten, but about one magnetic run in fifty ended in another state."}, "notes": ["A learned potential took the relaxation's first steps, and DFT finished it. No distortion of lower symmetry was looked for, except any that an order of spins or orbitals brings, so the crystal may be unstable against one.", "The hull is built from a list of measured and predicted phases of these elements, in the same method. Most of those were relaxed by a learned potential and then loosely by DFT, which in a few left the potential's cell as it was.", "The energies of the metals with a U, and of O₂, F₂ and Cl₂, each have a shift that is fitted to measured formation enthalpies.", "A label such as Cr1 counts that element's sites, in the structure's order.", "The formation energy is relative to tetragonal In, Cr's fitted energy and O₂'s fitted energy.", "In our tests on oxides, the gap in r²SCAN with a U missed measured ones by 0.5 eV on average, and was about as often too wide as too narrow.", "r²SCAN+U can choose the wrong magnetic order, or give one to a crystal that really has none."], "caution": "Some of these results are doubtful; see the notes after them.", "values": {"formation_energy_eV_per_atom": -2.035, "energy_above_hull_meV_per_atom": 13, "band_gap_eV": 1.83, "gap_is_direct": false, "least_direct_gap_eV": 1.84, "density_g_per_cm3": 6.68, "volume_Å3_per_atom": 12.24, "magnetic_order": "ferrimagnetic", "kind_of_order_is_decided_in_this_method": false, "net_moment_μB_per_formula_unit": 0.0, "dimensions_of_bonding": 3, "is_polar": false, "nearest_neighbours_Å": {"Cr–O": 1.99, "In–O": 2.13}, "neighbours": {"In": "6 O at 2.13 to 2.25 Å", "Cr1": "6 O at 1.99 Å [CrO₆ octahedron, angles 85 to 95°]", "Cr2": "6 O at 2.01 Å [CrO₆ octahedron, angles 84 to 96°]", "O1": "1 Cr at 2.01 Å and 3 In (1 at 2.13, 1 at 2.22 and 1 at 2.25 Å)", "O2": "1 Cr at 1.99 Å and 3 In (1 at 2.15, 1 at 2.17 and 1 at 2.21 Å)"}, "shortest_distances_of_other_pairs_Å": {"In–Cr": 3.12, "In–In": 3.3}, "lowest_mixture_of_other_formulas": [{"formula": "In2O3", "space_group": "Ia-3", "share_of_atoms": 0.75, "formation_energy_eV_per_atom": -1.94, "structure_is_from": "the Materials Project"}, {"formula": "Cr2O3", "space_group": "R-3c", "share_of_atoms": 0.25, "formation_energy_eV_per_atom": -2.375, "structure_is_from": "the Materials Project"}], "energy_above_that_mixture_meV_per_atom": 13}, "structure": {"cell": {"a": 8.954, "c": 10.575}, "sites": [["In", "18f", 0.0421, 0.2667, 0.2069], ["Cr", "3a", 0, 0, 0], ["Cr", "3b", 0, 0, 0.5], ["O", "18f", 0.0245, 0.2046, 0.4031], ["O", "18f", 0.0269, 0.185, 0.8823]], "relaxed_in": "r²SCAN+U (U = 1 eV on Cr)", "before_relaxation": {"source": "a calculated one from the Alexandria database", "space_group": "R-3", "cell": {"a": 9.072, "c": 10.764}, "sites": [["In", "18f", 0.0418, 0.2662, 0.2078], ["Cr", "3a", 0, 0, 0], ["Cr", "3b", 0, 0, 0.5], ["O", "18f", 0.0255, 0.2056, 0.4036], ["O", "18f", 0.027, 0.185, 0.8817]]}}, "notes_on_the_results": {"notes": ["Through its 6 O, In shares edges with 4 In and 2 Cr, and corners with 4 In (In–O–In 121 to 123°) and 2 Cr. Through its 6 O, each Cr shares edges with 6 In, and corners with 6 In.", "Another structure of this formula, one built by analogy with a form of Al₃CrO₆, in space group Pc, lies 42 meV per atom above the crystal.", "The relaxed crystal is itself among the listed phases, one from Alexandria.", "The magnetic order is undecided, since the lowest states are too close to rank with confidence. Its opposed Cr moments are equal, as in an antiferromagnet, and it counts as ferrimagnetic only because no symmetry relates their sites.", "Occupations of the d shells' natural orbitals, out of 1 for each spin, with U = 1 eV on Cr: Cr1, majority 0.99 × 2, 0.98, 0.31 × 2 and minority 0.24 × 2, 0.09, 0.08 × 2; Cr2, majority 0.98 × 3, 0.30 × 2 and minority 0.23 × 2, 0.08 × 2, 0.07.", "The band gap runs from the top of the valence bands at Γ in the spin of the positive moments to the bottom of the conduction bands at Γ in the other. The least direct gap within one spin lies at Γ."]}, "run_times": {"relaxation_and_ground_state": ["The learned potential PET-OMat, first guess at the structure, which DFT may not use (20 atoms): 8 s on 4 vCPUs (AMD EPYC).", "r²SCAN+U single point, 3 runs (20 atoms, spin-polarised): from 10 s (32 k-points, light settings) to 18 s (54 k-points) on 4 vCPUs (AMD EPYC), summing to 39 s.", "r²SCAN+U single point, 10 runs (spin-polarised): from 9 s (40 atoms, 16 k-points, light settings) to 2.0 min (40 atoms, 108 k-points) on 16 vCPUs (AMD EPYC), summing to 4.7 min.", "r²SCAN+U relaxation (20 atoms, 54 k-points, spin-polarised, 5 steps): 12 s on 16 vCPUs (AMD EPYC).", "r²SCAN+U single point (20 atoms, 32 k-points, light settings): 16 s on 4 vCPUs (AMD EPYC).", "r²SCAN+U single point (20 atoms, 32 k-points, light settings): 27 s on 16 vCPUs (AMD EPYC).", "r²SCAN+U single point with band energies, 2 runs (20 atoms, 6×6×6 k-mesh, spin-polarised): 14 s (bands at 6 k-points) and 17 s (bands at 62 k-points) on 16 vCPUs (AMD EPYC).", "Together these used 98 vCPU-minutes."]}}